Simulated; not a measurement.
{"formula": "MgSnSe2", "space_group": "R-3m", "property": "refractive index and optical absorption", "method": {"name": "r²SCAN by independent particles, moved to HSE06's gap, without excitons, local fields, phonons or spin–orbit coupling", "program": "dft", "known_error": "In our tests on 54 crystals with direct gaps over 1.2 eV, it missed the refractive index measured below the gap by 3% on average, while Abbe numbers were about a quarter too high, and absorption near the edge was often only half the measured."}, "notes": ["Coordinates of k are in the reciprocal axes of the conventional cell."], "caution": "Some of these results are doubtful; see the notes after them.", "structure": {"cell": {"a": 4.072, "c": 20.226}, "sites": [["Mg", "3a", 0, 0, 0], ["Sn", "3b", 0, 0, 0.5], ["Se", "6c", 0, 0, 0.2594]], "relaxed_in": "r²SCAN", "starting_structure": "a calculated one from the Alexandria database"}, "values": {"refractive_index_at_long_wavelengths": 3.35, "electronic_permittivity": 11.2, "refractive_index_at_589_nm": 4.16, "refractive_index_at_589_nm_by_polarisation": {"across c": 4.11, "along c": 4.25}, "birefringence_at_long_wavelengths": 0.221, "birefringence_at_589_nm": 0.141, "abbe_number": null, "onset_of_direct_absorption_at_1_per_μm_eV": 1.55, "onset_above_band_gap_eV": 0.78, "onset_of_direct_absorption_at_10_per_μm_eV": 2.29, "direct_absorption_at_589_nm_per_μm": 7.6, "efficiency_of_an_ideal_solar_cell_0.5_μm_thick_by_direct_absorption_percent": 15.5}, "ground_state": {"method": "r²SCAN", "program": "dft", "energy_above_hull_meV_per_atom": 89, "magnetic_order": "none"}, "notes_on_the_results": {"notes": ["Every transition is moved up by 0.10 eV, which makes the least direct gap 0.93 eV, as in HSE06. The band gap in HSE06 is 0.77 eV, and without phonons nothing is absorbed between the two.", "The transition across r²SCAN's least direct gap, at the zone-boundary point k = (0, 0, 1.5), is allowed: its Kane energy 2|p|²/m is 1.58 eV, as a mean over polarisations (0.00 across c and 4.7 along c).", "Direct absorption that is under 1 per μm, but can still matter in a thick piece, begins at the least direct gap of 0.93 eV.", "Some polarisation reaches 1 per μm at 0.99 eV, and at 1.85 eV all of them do, a spread of 0.86 eV. By axis, it is first reached at 1.85 eV across c and 0.99 eV along c.", "Up to 8 eV, the mean ε₂, smoothed by 0.1 eV, has peaks of 22 at 3.7 eV and 6.2 at 7.1 eV.", "Light of 589 nm lies above the direct gap, so the index there is the real part of a complex one, which we haven't tested and which can change fast with the wavelength. The mean index rises by 0.5704 from 656 to 486 nm, for an Abbe number of 5.5, which doesn't count, since the crystal absorbs at or near those wavelengths.", "Sunlight (AM1.5G) offers 56.4 mA/cm² above the band gap of 0.77 eV, of which a film 500 nm thick on a mirror, with no reflection at its front, absorbs 35.3 by direct transitions. With only the radiative loss of a perfect absorber with that gap, a film's efficiency would be 15.5%.", "The onsets share the error of HSE06's gap. In our tests on 27 semiconductors to which it gave under 1 eV, HSE06 missed the measured gap by 0.2 eV on average.", "The remaining notes are on the crystal's structure and ground state.", "At its size, the gap in r²SCAN is typically 20 to 40% too narrow, by our tests, and can be under half the real one."]}, "run_times": {"this_property": ["HSE06 single point with band energies (4 atoms, 196 k-points, bands at 3 k-points): 14 s on 16 vCPUs (AMD EPYC).", "r²SCAN single point with independent-particle optics (4 atoms, 392 k-points, 47 bands, k·p interpolation between the k-points): 26 s on 4 vCPUs (AMD EPYC).", "r²SCAN single point with independent-particle optics (4 atoms, 392 k-points, 1 k-point for the optics, 7 empty bands): 7 s on 4 vCPUs (AMD EPYC).", "Together these used 5.9 vCPU-minutes."]}}